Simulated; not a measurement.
{"formula": "Ba7Zr(BO3)6", "space_group": "R-3", "property": "point defect", "of": {"defect": "K on Ba's site", "site": ["Ba", "18f", 0.0396, 0.4667, 0.309]}, "method": {"name": "r²SCAN supercell at one k-point, searched from several starting structures in PBEsol, relaxed in VASP, given its energies by single points in our DFT code, corrected for its size, and set against HSE06's band edges", "program": "VASP 6.6.1 for the supercells' structures, with our DFT code for their energies, our DFT code for the band edges and the permittivity, and pydefect 0.10.1 for the correction", "known_error": "Twenty-four acceptors' levels were 0.26 eV from measured ones on average, and mostly too deep, and localised holes were up to 0.8 eV too deep; formation energies were 0.5 eV off for Schottky and Frenkel pairs, nearly all in halides, and a like calculation of neutral oxygen vacancies was 0.8 eV off. All those tests but the oxygen vacancies' had VASP's energies for the supercells, and not our DFT code's. The cells weren't relaxed again in our DFT code, which would usually change the energies only slightly. A capture's relaxation and emission peak are more sensitive to that."}, "notes": ["Charges from +1 to −1 were calculated, in a supercell of 64 atoms whose images lie 10.0 Å apart. There, at one mean-value k-point, away from Γ, VASP relaxed nine defect structures with PBEsol, and then, with r²SCAN, the best at each charge that the defect held. A relaxation stops, often at its first step in the second functional, once it is predicted to gain under 4 meV more in the first or 8 meV in the second, and that gain is counted. One that runs out of steps may have up to 50 meV left. The size correction (after Kumagai and Oba) uses a static permittivity of 12.1 to 12.5 by axis. Of two sites it is on the one that is lowest at a charge of −1, by 0.10 eV in PBEsol. Its other charges were started only there, and on another site its levels may differ.", "The remaining notes are on the crystal's structure and ground state.", "The gap in r²SCAN is typically 20 to 30% too narrow, by our tests."], "caution": "Some of these results are doubtful; see the notes after them.", "structure": {"cell": {"a": 13.146, "c": 9.697}, "sites": [["Ba", "3a", 0, 0, 0], ["Ba", "18f", 0.0396, 0.4667, 0.309], ["Zr", "3b", 0, 0, 0.5], ["B", "18f", 0.0583, 0.1952, 0.248], ["O", "18f", -0.0032, 0.7459, 0.7961], ["O", "18f", 0.0382, 0.1495, 0.3839], ["O", "18f", 0.0443, 0.8656, 0.1677]], "relaxed_in": "r²SCAN", "starting_structure": "a guess, made by putting other elements into another crystal's structure, and relaxing or resizing it with learned potentials"}, "values": {"host_band_gap_eV": 5.74, "stable_charges": [0, -1], "further_charges_may_be_stable": true, "transition_levels": [{"charges": "0/-1", "above_valence_band_eV": 1.45, "below_conduction_band_eV": 4.29, "kind": "hole localised at the defect"}], "formation_energy_with_fermi_level_at_valence_band_top_eV": {"0": 1.12, "-1": 2.57}, "formation_energy_with_fermi_level_in_mid_gap_eV": -0.3, "growth_for_these_energies": {"favours_the_defect": "most", "chemical_potentials_from_elements_at_0_K_eV": {"K": -2.23, "Ba": -5.3}, "in_equilibrium_with": ["O₂ gas at 1000 K and 1 bar", "solid KBO₂ from the Materials Project", "solid KBa₄(BO₃)₃ (structure by analogy)", "solid K₂Zr(BO₃)₂ from the Materials Project"]}, "unpaired_electrons": {"0": 1, "-1": 0}, "capture_of_a_carrier": {"charge_before": 0, "captures": "electron", "zero_phonon_line_eV": 4.29, "relaxation_energy_eV": 1.25, "mean_phonon_energy_meV": 80, "huang_rhys_factor": 15.5, "classical_barrier_to_nonradiative_capture_eV": 1.86, "emission_peak_if_radiative_eV": 3.04, "emission_width_at_300_K_eV": 0.78}}, "ground_state": {"method": "r²SCAN", "program": "our DFT code", "energy_above_hull_meV_per_atom": 0, "magnetic_order": "none"}, "notes_on_the_results": {"notes": ["Aligned by the mean electrostatic potential, HSE06's valence-band top lies 0.82 eV below r²SCAN's, and its conduction-band bottom 0.39 eV above r²SCAN's, whose gap is 4.53 eV with the supercell's settings. Unless it is said below, a deep level stays put while those edges move, so its depth changes by that edge's shift.", "The formation energies and levels are from single points in our DFT code with r²SCAN, at the same k-point, on the structures that VASP relaxed: the perfect cell's and the defect's at charges of 0 and −1, and also as the trapped hole distorts it. The elements' energies are our DFT code's too, as the chemical potentials are. The structures, the spins, the orbitals that decide which states count and the relaxation that follows a capture are VASP's. So are r²SCAN's own gap and band edges above, and the energy by which the perfect crystal traps a carrier, which therefore compares only roughly with the energies here.", "At the level (0/−1) the hole is localised on a pair of O that were 2.40 Å apart. Its energy is taken from the orbital that it empties, in the distorted cell with that orbital filled, since r²SCAN would spread it out, and moves with the valence-band top from r²SCAN to HSE06. It isn't known whether the defect can turn positive, since no starting structure put a second hole into the first one's distortion.", "At a charge of −1, it has 8 O at 2.63 to 3.07 Å and 2 B at 3.21 Å, where Ba had 8 O at 2.61 to 3.09 Å and 2 B at 3.15 to 3.24 Å. At a charge of 0 the defect has the localised hole. It is shared by two O, which close from 2.40 to 2.21 Å and hold 52% and 39% of its orbital.", "At a charge of 0 the defect can capture an electron from the conduction-band bottom, which frees 4.29 eV. The atoms then move, by 3.5 amu^½ Å in mass-weighted distance, and give 1.25 eV to phonons, so the emission peaks at 3.04 eV. Of that relaxation, 0.38 eV is the correction for the cell's size, mostly for the ions' polarisation beyond it. The motion and its forces are only those within the cell. By the forces that set off that motion, the phonons' mean energy is 80 meV, and so the Huang–Rhys factor is 16. That makes the band 0.74 eV wide at half its height in the cold, and 0.78 eV at 300 K. The two states' parabolas cross 1.9 eV up, which is the classical barrier to capture without light. Any error in HSE06's gap passes into these energies. Stiff modes rule the phonons' mean energy, so the Huang–Rhys factor is a lower bound. The electron is taken from its band's edge, though by this method it first traps itself in this crystal, by 1.09 eV, which would lower the zero-phonon line by as much. In our tests in GaN, this method's emission peaks were 0.15 to 0.9 eV too low.", "By this method a hole also traps itself in the perfect crystal, by 0.95 eV, so no more than the rest of its depth binds it to the defect.", "O₂ is taken as no richer than at 1000 K and 1 bar, and all else is at 0 K. With the Fermi level less than 3.17 eV below the conduction-band bottom its energy is below zero, so it would form until it had pushed the Fermi level back.", "Only the nearest neighbours are listed, so longer bonds may be left out. HSE06 often makes so wide a gap too narrow, by a few tenths of an eV or, in the widest, by over 2 eV, so levels may lie further from one edge or both than is given, and one just inside the true gap may be missed. The edges' error also passes into the formation energies of charged states, and of those with a shallow or localised carrier."]}, "run_times": {"this_property": ["Our DFT code, r²SCAN single point (32 atoms, 3×3×3 k-mesh): 19 s on 4 vCPUs (Intel Xeon).", "Our DFT code, HSE06 single point with band energies (32 atoms, 3×3×3 k-mesh, bands at 1 k-point): 2.6 min on 16 vCPUs (AMD EPYC).", "Our DFT code, r²SCAN single point with band energies (32 atoms, 54 k-points, bands at 4 k-points): 10 s on 16 vCPUs (AMD EPYC).", "Our DFT code, r²SCAN DFPT Γ-point phonons, permittivity and Born charges with their ground state (32 atoms, 3×3×3 k-mesh, further k-points of its own for the field's response): 58 s on 16 vCPUs (AMD EPYC).", "pydefect, finite-size charge corrections, 17 runs: 2 to 6 s each on 4 vCPUs (AMD EPYC), summing to 56 s.", "Our DFT code, r²SCAN single point, 4 runs (64 atoms, 1 k-point): from 28 s to 1.8 min (spin-polarised) on 4 vCPUs (Intel Xeon), summing to 3.8 min.", "Our DFT code, r²SCAN single point with band energies (32 atoms, 54 k-points, bands at 12 k-points): 86 s on 4 vCPUs (Intel Xeon).", "Its runs, timed or not, include those on the perfect crystal, and any on an element, but not those behind its hull of competing phases."]}}